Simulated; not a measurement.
{"formula": "Lu2O2(CO3)", "space_group": "Cmcm", "property": "refractive index and optical absorption", "method": {"name": "r²SCAN by independent particles, moved to HSE06's gap, without excitons, local fields, phonons or spin–orbit coupling", "program": "dft", "known_error": "In our tests on 54 crystals with direct gaps over 1.2 eV, it missed the refractive index measured below the gap by 3% on average, while Abbe numbers were about a quarter too high, and absorption near the edge was often only half the measured."}, "notes": ["Local fields, which are strong in a molecule or a molecular ion, would lower the index most along its bonds, and can halve the birefringence, though they hardly changed a carbonate's.", "r²SCAN puts lutetium's filled 4f level too high, so it may form the valence top here or mix into it, where a real crystal's doesn't.", "The onsets share the error of HSE06's gap. In our tests on 19 crystals other than halides to which it gave over 6 eV, HSE06 missed the measured gap, mostly an edge of absorption, by 0.65 eV on average, and was usually too narrow.", "Coordinates of k are in the reciprocal axes of the conventional cell.", "The remaining notes are on the crystal's structure and ground state.", "The gap in r²SCAN is typically 20 to 30% too narrow, by our tests."], "values": {"refractive_index_at_long_wavelengths": 1.86, "electronic_permittivity": 3.48, "refractive_index_at_589_nm": 1.89, "refractive_index_at_589_nm_by_polarisation": {"along a": 1.82, "along b": 1.92, "along c": 1.91}, "birefringence_at_long_wavelengths": 0.097, "birefringence_at_589_nm": 0.102, "abbe_number": 58, "onset_of_direct_absorption_at_1_per_μm_eV": 6.83, "onset_above_band_gap_eV": 0.54, "onset_of_direct_absorption_at_10_per_μm_eV": 7.26, "direct_absorption_at_589_nm_per_μm": 0, "efficiency_of_an_ideal_solar_cell_0.5_μm_thick_by_direct_absorption_percent": 0.0}, "structure": {"cell": {"a": 3.675, "b": 6.77, "c": 14.778}, "sites": [["Lu", "8f", 0, 0.1645, 0.0925], ["C", "4c", 0, 0.4317, 0.25], ["O", "4c", 0, 0.2451, 0.25], ["O", "8f", 0, 0.1619, 0.5578], ["O", "8f", 0, 0.4793, 0.673]], "relaxed_in": "r²SCAN", "starting_structure": "a guess, made by putting other elements into another crystal's structure, and relaxing or resizing it with learned potentials"}, "ground_state": {"method": "r²SCAN", "program": "dft", "energy_above_hull_meV_per_atom": 0, "magnetic_order": "none"}, "notes_on_the_results": {"notes": ["Every transition is moved up by 1.30 eV, which makes the least direct gap 6.30 eV, as in HSE06. That is also its band gap, to within 0.02 eV.", "The transition across r²SCAN's least direct gap, at a point near k = (0.3, 1, 0), is forbidden or nearly so: its Kane energy 2|p|²/m is under 0.01 eV. The first transition at that point whose mean Kane energy is 1 eV or more lies 1.64 eV higher.", "Direct absorption that is under 1 per μm, but can still matter in a thick piece, begins at the least direct gap of 6.30 eV.", "Some polarisation reaches 1 per μm at 6.79 eV, and at 7.06 eV all of them do, a spread of 0.27 eV. By axis, it is first reached at 7.06 eV along a, 7.00 eV along b and 6.79 eV along c.", "Up to 13 eV, the mean ε₂, smoothed by 0.1 eV, has peaks of 3.8 at 8.6 eV, 5.3 at 10.1 eV and 4.8 at 12.7 eV."]}, "run_times": {"this_property": ["HSE06 single point with band energies (16 atoms, 30 k-points, bands at 7 k-points): 10 s on 16 vCPUs (AMD EPYC).", "r²SCAN single point with independent-particle optics (16 atoms, 80 k-points, 20-point k-mesh for the optics, 147 bands, k·p interpolation between the k-points): 2.1 min on 4 vCPUs (Intel Xeon).", "r²SCAN single point with independent-particle optics (16 atoms, 80 k-points, 1 k-point for the optics, 49 empty bands): 35 s on 4 vCPUs (Intel Xeon).", "Together these used 13 vCPU-minutes."]}}